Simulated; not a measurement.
{"formula": "Ag2In2SiS6", "space_group": "Cc", "property": "band gap", "method": {"name": "HSE06, without phonons or spin–orbit coupling, but for the values that name the coupling", "program": "dft", "known_error": "In our tests on 80 compounds of Cu or Ag, HSE06 missed the measured gap by 0.35 eV on average, and was usually too narrow."}, "values": {"band_gap_eV": 2.12, "gap_type": "direct", "valence_top_at": "Γ", "conduction_bottom_at": "Γ", "least_direct_gap_eV": 2.12, "band_gap_with_spin_orbit_eV": 2.11}, "measured": ["Measured: band gap 2.41 eV (monoclinic).", "Measured: band gap 2.0 eV (monoclinic).", "Measured: optical gap 2.0 eV (single crystal, 300 K).", "Measured: optical gap 2.06 eV (single crystal, 200 K)."], "structure": {"cell": {"a": 12.247, "b": 7.209, "c": 12.225, "beta": 109.39}, "sites": [["Ag", "4a", 0, 0.0871, 0], ["Ag", "4a", 0.1998, 0.2908, 0.6515], ["In", "4a", 0.019, 0.4055, 0.3023], ["In", "4a", 0.3388, 0.0616, 0.0001], ["Si", "4a", 0.2722, 0.2327, 0.2445], ["S", "4a", 0.0087, 0.2633, 0.4838], ["S", "4a", 0.2021, 0.2564, 0.0613], ["S", "4a", 0.2011, 0.003, 0.7994], ["S", "4a", 0.2231, 0.474, 0.3183], ["S", "4a", 0.393, 0.2293, 0.6156], ["S", "4a", 0.4551, 0.2401, 0.2957]], "relaxed_in": "r²SCAN", "starting_structure": "a calculated one from the Materials Project"}, "ground_state": {"method": "r²SCAN", "program": "dft", "energy_above_hull_meV_per_atom": 0, "band_gap_eV": 1.45, "magnetic_order": "none"}, "notes_on_the_results": {"notes": ["The gap with spin–orbit coupling is HSE06's, less the 0.01 eV that the coupling takes from the gap in r²SCAN on this structure."]}, "run_times": {"this_property": ["HSE06 single point (22 atoms, 32 k-points): 32 s on 32 vCPUs (AMD EPYC).", "r²SCAN+SOC single point with band energies (22 atoms, 24 k-points, with a search for the band edges over many further k-points): 1.9 min on 16 vCPUs (AMD EPYC).", "Together these used 48 vCPU-minutes.", "Of these, the runs added for a study of the band edges with spin–orbit coupling (methods run: r²SCAN+SOC) used 31 vCPU-minutes.", "A calculation may also rest on runs that weren't added for it."]}}